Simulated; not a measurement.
{"formula": "Sr(SCN)2", "space_group": "C2/c", "property": "point defect", "of": {"defect": "N vacancy"}, "method": {"name": "HSE06 supercell at one k-point, with the atoms held where r²SCAN left them after a search in PBEsol, and corrected for its size", "program": "VASP 6.6.1, with our DFT code for the band gap and the permittivities, and pydefect 0.10.1 for the correction", "known_error": "Seven anion vacancies' levels were 0.5 eV from measured ones on average."}, "notes": ["Charges from +3 to −3 were calculated, in a supercell of 56 atoms whose images lie 10.5 Å apart. There, at one mean-value k-point, away from Γ, VASP relaxed 13 defect structures with PBEsol, and then, with r²SCAN, the best at each charge that the defect held. A relaxation stops, often at its first step in the second functional, once it is predicted to gain under 4 meV more in the first or 8 meV in the second, and that gain is counted. One that runs out of steps may have up to 50 meV left. The size correction (after Kumagai and Oba) uses a static permittivity of 5.4 to 6.9 by axis.", "Only the nearest neighbours are listed, so longer bonds may be left out.", "The remaining notes are on the crystal's structure and ground state.", "The gap in r²SCAN is typically 20 to 30% too narrow, by our tests."], "caution": "Some of these results are doubtful; see the notes after them.", "structure": {"cell": {"a": 10.012, "b": 6.613, "c": 8.127, "beta": 90.42}, "sites": [["Sr", "4e", 0, 0.095, 0.25], ["C", "8f", 0.1182, 0.3594, 0.8957], ["N", "8f", 0.0592, 0.2187, 0.9467], ["S", "8f", 0.2012, 0.4502, 0.3228]], "relaxed_in": "r²SCAN", "starting_structure": "a measured one from the Crystallography Open Database"}, "values": {"host_band_gap_eV": 5.01, "stable_charges": [1, 0, -2, -3], "transition_levels": [{"charges": "+1/0", "above_valence_band_eV": 2.21, "below_conduction_band_eV": 2.8}, {"charges": "0/-2", "above_valence_band_eV": 3.54, "below_conduction_band_eV": 1.47}, {"charges": "-2/-3", "above_valence_band_eV": 4.79, "below_conduction_band_eV": 0.22}]}, "ground_state": {"method": "r²SCAN", "program": "our DFT code", "energy_above_hull_meV_per_atom": 144, "magnetic_order": "none"}, "notes_on_the_results": {"notes": ["VASP then ran HSE06 on five of the defect's structures and on the perfect cell, with the atoms held. Those are the states that were stable in r²SCAN or might become so, and the hybrid hasn't tested any other charge. The valence-band top is the perfect cell's highest level, moved by r²SCAN's step from its k-point to the true top, and the gap of 5.0 eV is HSE06's by our DFT code.", "As the Fermi level rises through the gap, the defect's charge goes from +1 to 0, then −2, then −3. (+1/0) lies 2.21 eV above the valence-band top and 2.80 eV below the conduction-band bottom. (0/−2) lies 3.54 eV above the valence-band top and 1.47 eV below the conduction-band bottom. It takes more than one electron at once (negative U), and there the charge −1 lies 0.14 eV higher. (−2/−3) lies 4.79 eV above the valence-band top and 0.22 eV below the conduction-band bottom.", "Counting from the valence-band top, the study from r²SCAN's energies, in the same gap, has (+1/0) at 2.14 eV; (0/−2) at 3.49 eV; (−2/−3) at 4.71 eV.", "At a charge of +1, one S atom nearby moves 1.1 Å towards the site, and then has 1 C at 1.53 Å. At a charge of 0, with one unpaired electron and 66% of the atoms' spin on one C, its nearest C (at first 1.18 Å away) moves about 0.85 Å inwards. At a charge of −2, with one unpaired electron and 71% of the atoms' spin on one C and one N, one C atom nearby moves 1.2 Å, and then has 1 C at 1.47 Å and 1 S at 1.78 Å, while one other C atom moves 1.0 Å towards the site. At a charge of −3, one C atom nearby moves 1.2 Å, and then has 1 C at 1.41 Å, while one other C atom moves 1.1 Å towards the site.", "At a charge of +1, HSE06 leaves a force of 1.6 eV/Å, net of any in the perfect cell, on an atom, so that state might gain up to some tenths of an eV by relaxing.", "That near the conduction-band bottom, and at so high a charge, (−2/−3) may not lie in the gap at all, given the error of the correction for the cell's size.", "In the study in r²SCAN, the last electron at a charge of −3 is bound hardly more deeply, if at all, than one that traps itself in the perfect crystal, which gains 0.92 eV with its self-interaction avoided. So it may belong or pass to the host, and that charge may not be stable. HSE06 often makes so wide a gap too narrow, by a few tenths of an eV or, in the widest, by over 2 eV, so levels may lie further from one edge or both than is given, and one just inside the true gap may be missed."]}, "run_times": {"this_property": ["Our DFT code, r²SCAN single point (14 atoms, 45 k-points): 9 s on 4 vCPUs (AMD EPYC).", "Our DFT code, HSE06 single point with band energies (14 atoms, 24 k-points, bands at 8 k-points): 95 s on 16 vCPUs (AMD EPYC).", "Our DFT code, r²SCAN single point with band energies (14 atoms, 75 k-points, bands at 4 k-points): 10 s on 4 vCPUs (AMD EPYC).", "Our DFT code, r²SCAN DFPT Γ-point phonons, permittivity and Born charges with their ground state (14 atoms, 45 k-points, further k-points of its own for the field's response): 19 s on 16 vCPUs (AMD EPYC).", "pydefect, finite-size charge corrections, 18 runs: 2 to 3 s each on 4 vCPUs, summing to 41 s.", "Its runs, timed or not, include those on the perfect crystal, and the semilocal search for the defect's structures."]}}